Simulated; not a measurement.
{"material": "amorphous Nb₀.₆Ta₀.₄O₁.₈₂N₀.₄₅ on InAs", "family": "amorphous insulators on silicon, germanium and other cubic channels", "design": {"channel": "InAs", "host": "Nb", "guest": "Ta", "share": 0.4, "nitrogen": 0.2}, "what": "one periodic stack of amorphous Nb₀.₆Ta₀.₄O₁.₈₂N₀.₄₅ and InAs(001), with two interfaces", "formula": "In48Nb27Ta18As40N23O90", "method": "A stack is periodic, with two abrupt interfaces on InAs(001), and has no native oxide, interlayer, hydrogen or fixed charge. Both of the channel's faces end in In. The insulator has just enough extra anions to take the electrons of the faces' cut bonds. The insulator was melted and quenched between the faces by the learned potential PET-MAD, with every mass set to 25 u, under restraints that keep the channel whole, its back bonds free of anions, the anions apart and the film unpolarised. Then r²SCAN relaxed it for up to about eight steps at one k-point, with the channel's inner planes held, and lined up the two sides by the potentials at their atoms. The insulator's edges are medians over 6 cells of the glass alone, which PET-MAD quenched and r²SCAN relaxed. They are from PBE0 with 1/ε∞ of exact exchange, in one snapshot of PET-MAD's zero-point and 300 K vibrations. The channel's edges are HSE06's at r²SCAN's lattice, with the valence edge raised as spin–orbit coupling raises r²SCAN's. The code is our DFT code, but for the channel's lattice and spin–orbit shift and the glass's ε∞, which are VASP's.", "check_against_measurements": {"summary": "This method failed its check, against internal photoemission from one group on 12 channels and photoemission from seven groups on silicon. Between channels, a change in the insulator's conduction edge over the channel's valence edge was 0.68 eV off (root mean square), where 0.5 was allowed and predicting no change gives 0.70. A change of insulator was 0.69 eV off for electrons, against 0.64, and 0.87 for holes, against 0.92. Without silica, both were about twice as far off as predicting no change. Against internal photoemission, the conduction edges of insulators other than silica lay 0.5 eV too low on silicon, on average, and 0.5 eV too high on germanium. Barriers for holes were 0.7 eV too high on average, and Al₂O₃'s and HfO₂'s on silicon 0.9 to 2.3 eV too high. Nine of the alloy channels weren't compared, SiGe among them. The channel's gap, which the barrier for electrons subtracts, is unchecked, as are the density, the permittivity and the bonds.", "properties": {}}, "caveats": ["The potential feels no long-range field, and it sets where the ions near the interface end up, and so the interface's dipole. Melting eight pairs again in r²SCAN moved their mean barriers by up to 0.7 eV, and the standard errors leave that out.", "A stack has a gap if r²SCAN gives it over 0.3 eV at its one k-point. The others are averaged in, and the mean is unsound if they are the majority.", "By our own rule, a cell is partly crystallised if its cations' strongest Bragg peak is over half a perfect crystal's. Glassy ones have 0.15 to 0.4 of it, and some lie between.", "The hybrid's gaps of these glasses can miss those of real films by about 2 eV either way. Silica's is 9.9 eV against a measured 8.9 (Afanas'ev and Stesmans, 2000)."], "this_stack": {"electron_barrier_ev": 2.011, "hole_barrier_ev": 1.822, "r2scan_gap_at_one_k_point_ev": 1.302}, "mean_of_all_stacks": {"electron_barrier_ev": 1.779, "hole_barrier_ev": 2.054, "percent_with_a_gap": 90.0}, "partly_crystallised": false, "strongest_bragg_peak_of_the_cations": 0.182, "mean_atom_of_the_channel_faces": {"bonds_to_insulator_anions": 2.312, "bonds_to_insulator_cations": 0.188, "bonds_along_the_face": 0.0, "share_with_under_four_bonds": 0.0}, "largest_force_left_ev_angstrom": 0.065, "quench_ps": 14.4, "structure_from_learned_potential": {"lattice_angstrom": [[12.219, 0.0, 0.0], [0.0, 12.219, 0.0], [0.0, 0.0, 34.834]], "sites_fractional": [["In", 0.0333, 0.0155, 0.4313], ["In", 0.2283, 0.2502, 0.4421], ["In", 0.0312, 0.5449, 0.4448], ["In", 0.2483, 0.7672, 0.4437], ["In", 0.466, 0.9793, 0.4369], ["In", 0.7873, 0.2684, 0.4484], ["In", 0.5217, 0.5065, 0.4303], ["In", 0.7517, 0.7398, 0.4281], ["As", 0.1239, 0.3903, 0.3986], ["As", 0.3697, 0.1353, 0.3982], ["As", 0.1425, 0.8785, 0.3893], ["As", 0.3739, 0.6321, 0.3978], ["As", 0.6429, 0.365, 0.3955], ["As", 0.8801, 0.1317, 0.3973], ["As", 0.6202, 0.8799, 0.3949], ["As", 0.8895, 0.6205, 0.3902], ["In", 0.0042, 0.2575, 0.352], ["In", 0.2592, 0.0106, 0.3486], ["In", 0.0051, 0.756, 0.3494], ["In", 0.2545, 0.5031, 0.3518], ["In", 0.5034, 0.253, 0.3519], ["In", 0.753, 0.0044, 0.3518], ["In", 0.4993, 0.7503, 0.3507], ["In", 0.753, 0.5001, 0.3501], ["As", 0.125, 0.125, 0.3069], ["As", 0.375, 0.375, 0.3069], ["As", 0.125, 0.625, 0.3069], ["As", 0.375, 0.875, 0.3069], ["As", 0.625, 0.125, 0.3069], ["As", 0.875, 0.375, 0.3069], ["As", 0.625, 0.625, 0.3069], ["As", 0.875, 0.875, 0.3069], ["In", 0.0, 0.0, 0.2631], ["In", 0.25, 0.25, 0.2631], ["In", 0.0, 0.5, 0.2631], ["In", 0.25, 0.75, 0.2631], ["In", 0.5, 0.0, 0.2631], ["In", 0.75, 0.25, 0.2631], ["In", 0.5, 0.5, 0.2631], ["In", 0.75, 0.75, 0.2631], ["As", 0.125, 0.375, 0.2192], ["As", 0.375, 0.125, 0.2192], ["As", 0.125, 0.875, 0.2192], ["As", 0.375, 0.625, 0.2192], ["As", 0.625, 0.375, 0.2192], ["As", 0.875, 0.125, 0.2192], ["As", 0.625, 0.875, 0.2192], ["As", 0.875, 0.625, 0.2192], ["In", 0.0, 0.25, 0.1754], ["In", 0.25, 0.0, 0.1754], ["In", 0.0, 0.75, 0.1754], ["In", 0.25, 0.5, 0.1754], ["In", 0.5, 0.25, 0.1754], ["In", 0.75, 0.0, 0.1754], ["In", 0.5, 0.75, 0.1754], ["In", 0.75, 0.5, 0.1754], ["As", 0.125, 0.125, 0.1315], ["As", 0.375, 0.375, 0.1315], ["As", 0.125, 0.625, 0.1315], ["As", 0.375, 0.875, 0.1315], ["As", 0.625, 0.125, 0.1315], ["As", 0.875, 0.375, 0.1315], ["As", 0.625, 0.625, 0.1315], ["As", 0.875, 0.875, 0.1315], ["In", 0.9982, 0.0028, 0.0909], ["In", 0.2476, 0.2524, 0.0859], ["In", 0.0013, 0.4953, 0.0867], ["In", 0.2468, 0.7518, 0.0871], ["In", 0.5004, 0.0032, 0.0888], ["In", 0.7506, 0.2493, 0.0867], ["In", 0.491, 0.5038, 0.0884], ["In", 0.7514, 0.7501, 0.0891], ["As", 0.1082, 0.3596, 0.04], ["As", 0.3804, 0.1244, 0.0445], ["As", 0.1341, 0.8975, 0.0466], ["As", 0.3522, 0.6104, 0.0433], ["As", 0.6172, 0.3793, 0.0447], ["As", 0.8845, 0.1225, 0.0445], ["As", 0.6246, 0.8752, 0.0448], ["As", 0.8809, 0.634, 0.0445], ["In", 0.0447, 0.1794, 0.9935], ["In", 0.2711, 0.9956, 0.9953], ["In", 0.005, 0.777, 0.0067], ["In", 0.2189, 0.487, 0.9924], ["In", 0.4691, 0.2807, 0.0023], ["In", 0.7771, 0.9759, 0.0054], ["In", 0.4849, 0.7489, 0.0096], ["In", 0.7218, 0.5343, 0.0085], ["O", 0.3404, 0.9305, 0.5526], ["O", 0.3275, 0.6289, 0.8266], ["N", 0.7608, 0.5197, 0.6203], ["O", 0.2818, 0.3917, 0.8152], ["O", 0.8021, 0.9994, 0.7405], ["Nb", 0.8325, 0.4004, 0.7596], ["O", 0.6018, 0.6533, 0.8038], ["N", 0.4666, 0.2249, 0.9437], ["O", 0.1524, 0.8145, 0.6843], ["N", 0.3655, 0.0543, 0.6344], ["O", 0.8608, 0.43, 0.456], ["O", 0.6396, 0.4162, 0.6755], ["O", 0.9367, 0.3911, 0.8968], ["O", 0.7852, 0.0398, 0.949], ["O", 0.3489, 0.8378, 0.9892], ["O", 0.866, 0.8226, 0.4608], ["Nb", 0.6265, 0.324, 0.8142], ["O", 0.1675, 0.319, 0.9162], ["O", 0.0531, 0.9242, 0.4814], ["O", 0.9809, 0.4007, 0.7673], ["O", 0.5108, 0.7462, 0.5204], ["O", 0.953, 0.7987, 0.7159], ["Ta", 0.3213, 0.9909, 0.8802], ["O", 0.307, 0.1326, 0.898], ["Ta", 0.0585, 0.6596, 0.9211], ["O", 0.9209, 0.2545, 0.9623], ["N", 0.6265, 0.1676, 0.7029], ["N", 0.0419, 0.5819, 0.8718], ["N", 0.6841, 0.5666, 0.5408], ["Ta", 0.1852, 0.0466, 0.7388], ["O", 0.2738, 0.9228, 0.9296], ["O", 0.5896, 0.6228, 0.9844], ["O", 0.4809, 0.2485, 0.5367], ["O", 0.7017, 0.1277, 0.549], ["O", 0.1318, 0.6383, 0.6524], ["Nb", 0.4911, 0.0839, 0.6615], ["Nb", 0.0203, 0.1637, 0.5143], ["N", 0.2263, 0.3809, 0.6571], ["O", 0.0846, 0.3607, 0.8379], ["O", 0.3677, 0.8273, 0.867], ["O", 0.0153, 0.0325, 0.959], ["O", 0.4123, 0.8018, 0.7862], ["Ta", 0.5902, 0.873, 0.9021], ["Nb", 0.2873, 0.3005, 0.6957], ["Ta", 0.7806, 0.5338, 0.6742], ["N", 0.6788, 0.646, 0.9078], ["O", 0.1083, 0.1438, 0.4678], ["Nb", 0.2734, 0.7667, 0.9437], ["Nb", 0.3816, 0.353, 0.7731], ["O", 0.427, 0.3919, 0.7202], ["O", 0.5819, 0.9162, 0.5601], ["O", 0.4952, 0.9869, 0.9019], ["O", 0.4056, 0.3742, 0.8885], ["O", 0.1987, 0.7154, 0.8962], ["O", 0.329, 0.364, 0.9754], ["O", 0.711, 0.3775, 0.508], ["O", 0.2728, 0.1373, 0.5671], ["N", 0.4879, 0.4204, 0.8101], ["N", 0.1358, 0.5595, 0.7917], ["Nb", 0.0341, 0.9025, 0.854], ["Ta", 0.0415, 0.4256, 0.5435], ["O", 0.0386, 0.9871, 0.7391], ["O", 0.5736, 0.7758, 0.7388], ["Nb", 0.9908, 0.7884, 0.4889], ["O", 0.988, 0.0457, 0.5467], ["O", 0.4383, 0.2357, 0.676], ["O", 0.951, 0.0169, 0.8802], ["O", 0.1752, 0.968, 0.8609], ["O", 0.1115, 0.5206, 0.9422], ["Ta", 0.0886, 0.4262, 0.886], ["Nb", 0.6902, 0.6848, 0.7563], ["N", 0.3139, 0.3937, 0.5782], ["Ta", 0.8216, 0.7225, 0.8989], ["O", 0.7004, 0.2785, 0.9212], ["N", 0.0787, 0.2765, 0.5451], ["O", 0.2881, 0.8416, 0.6203], ["O", 0.5615, 0.2453, 0.8574], ["N", 0.3673, 0.8638, 0.4706], ["O", 0.9015, 0.6255, 0.4952], ["N", 0.6756, 0.6079, 0.464], ["O", 0.8265, 0.237, 0.7455], ["N", 0.1003, 0.6983, 0.4644], ["O", 0.5519, 0.4541, 0.9347], ["O", 0.2847, 0.2927, 0.496], ["O", 0.8821, 0.8575, 0.9758], ["O", 0.7945, 0.786, 0.7671], ["Ta", 0.4498, 0.8925, 0.5165], ["Nb", 0.286, 0.242, 0.9386], ["Nb", 0.9087, 0.9683, 0.931], ["O", 0.5312, 0.7846, 0.9391], ["O", 0.402, 0.0321, 0.8352], ["Nb", 0.6807, 0.0067, 0.5819], ["O", 0.186, 0.1149, 0.7824], ["O", 0.8854, 0.4486, 0.5455], ["O", 0.3247, 0.6047, 0.6305], ["O", 0.0852, 0.4703, 0.4967], ["N", 0.1392, 0.7321, 0.9676], ["Nb", 0.7187, 0.1352, 0.7451], ["Ta", 0.3829, 0.4778, 0.8508], ["O", 0.7983, 0.4575, 0.9637], ["O", 0.1179, 0.9805, 0.6019], ["O", 0.6311, 0.3508, 0.7542], ["N", 0.9737, 0.8119, 0.897], ["Ta", 0.0182, 0.737, 0.6694], ["O", 0.7514, 0.8676, 0.9056], ["Ta", 0.4406, 0.8615, 0.7326], ["N", 0.4134, 0.2052, 0.7712], ["Nb", 0.9702, 0.9203, 0.5817], ["O", 0.8389, 0.4206, 0.7042], ["O", 0.7737, 0.5435, 0.7675], ["O", 0.5214, 0.009, 0.4939], ["O", 0.9496, 0.9114, 0.8072], ["O", 0.4916, 0.9587, 0.6929], ["Ta", 0.5322, 0.6057, 0.9316], ["O", 0.8029, 0.6677, 0.8496], ["O", 0.9046, 0.6433, 0.9361], ["O", 0.3766, 0.6427, 0.9453], ["Nb", 0.7429, 0.4531, 0.5742], ["Nb", 0.2404, 0.4805, 0.6153], ["O", 0.5196, 0.9839, 0.7648], ["O", 0.7781, 0.3481, 0.8087], ["Ta", 0.1628, 0.6362, 0.8389], ["Nb", 0.4404, 0.7409, 0.8328], ["Nb", 0.1308, 0.4117, 0.7862], ["O", 0.2179, 0.159, 0.7017], ["N", 0.2122, 0.1526, 0.9733], ["Nb", 0.267, 0.7384, 0.6571], ["N", 0.2297, 0.3614, 0.7438], ["O", 0.9795, 0.8206, 0.628], ["O", 0.6639, 0.4438, 0.8575], ["N", 0.4924, 0.5982, 0.8718], ["O", 0.6964, 0.6328, 0.7035], ["Ta", 0.7935, 0.5213, 0.4927], ["O", 0.6476, 0.201, 0.4753], ["N", 0.821, 0.9476, 0.5912], ["Nb", 0.5688, 0.3193, 0.7045], ["O", 0.4765, 0.5065, 0.49], ["O", 0.6599, 0.3277, 0.5782], ["O", 0.1088, 0.7761, 0.8291], ["Nb", 0.8364, 0.3432, 0.9339], ["O", 0.9096, 0.6203, 0.6719], ["Nb", 0.4939, 0.0955, 0.7972], ["Nb", 0.5722, 0.6122, 0.507], ["Nb", 0.653, 0.5923, 0.8538], ["O", 0.303, 0.9461, 0.7405], ["O", 0.2338, 0.5035, 0.8725], ["Ta", 0.6322, 0.2485, 0.5251], ["Ta", 0.2694, 0.9956, 0.5956], ["Nb", 0.327, 0.2698, 0.5458], ["O", 0.3701, 0.7604, 0.6979], ["O", 0.5794, 0.809, 0.8541], ["O", 0.9839, 0.8088, 0.5458], ["N", 0.642, 0.1614, 0.7947], ["O", 0.1078, 0.5017, 0.5845], ["O", 0.8924, 0.2125, 0.4949], ["Nb", 0.5468, 0.3068, 0.9094], ["O", 0.6087, 0.0631, 0.6267], ["Ta", 0.9138, 0.9013, 0.7537]]}, "structure_after_r2scan": {"lattice_angstrom": [[12.219, 0.0, 0.0], [0.0, 12.219, 0.0], [0.0, 0.0, 34.834]], "sites_fractional": [["In", 0.0258, 0.0143, 0.4268], ["In", 0.2193, 0.248, 0.4409], ["In", 0.023, 0.5525, 0.4471], ["In", 0.2416, 0.7678, 0.4452], ["In", 0.4642, 0.9796, 0.4388], ["In", 0.7763, 0.2568, 0.4481], ["In", 0.5144, 0.5001, 0.4295], ["In", 0.74, 0.7301, 0.4291], ["As", 0.1162, 0.3925, 0.3991], ["As", 0.3675, 0.1343, 0.3988], ["As", 0.1405, 0.8755, 0.3887], ["As", 0.3678, 0.6299, 0.3985], ["As", 0.6376, 0.3613, 0.3951], ["As", 0.8723, 0.1302, 0.3947], ["As", 0.6149, 0.8765, 0.3958], ["As", 0.8841, 0.6193, 0.3906], ["In", 0.0021, 0.2567, 0.3522], ["In", 0.2589, 0.0096, 0.3491], ["In", 0.0015, 0.753, 0.3497], ["In", 0.2509, 0.4997, 0.3523], ["In", 0.5001, 0.2502, 0.3519], ["In", 0.7481, 0.999, 0.3518], ["In", 0.4953, 0.7472, 0.3514], ["In", 0.7492, 0.4967, 0.3505], ["As", 0.125, 0.125, 0.3069], ["As", 0.375, 0.375, 0.3069], ["As", 0.125, 0.625, 0.3069], ["As", 0.375, 0.875, 0.3069], ["As", 0.625, 0.125, 0.3069], ["As", 0.875, 0.375, 0.3069], ["As", 0.625, 0.625, 0.3069], ["As", 0.875, 0.875, 0.3069], ["In", 0.0, 0.0, 0.2631], ["In", 0.25, 0.25, 0.2631], ["In", 0.0, 0.5, 0.2631], ["In", 0.25, 0.75, 0.2631], ["In", 0.5, 0.0, 0.2631], ["In", 0.75, 0.25, 0.2631], ["In", 0.5, 0.5, 0.2631], ["In", 0.75, 0.75, 0.2631], ["As", 0.125, 0.375, 0.2192], ["As", 0.375, 0.125, 0.2192], ["As", 0.125, 0.875, 0.2192], ["As", 0.375, 0.625, 0.2192], ["As", 0.625, 0.375, 0.2192], ["As", 0.875, 0.125, 0.2192], ["As", 0.625, 0.875, 0.2192], ["As", 0.875, 0.625, 0.2192], ["In", 0.0, 0.25, 0.1754], ["In", 0.25, 0.0, 0.1754], ["In", 0.0, 0.75, 0.1754], ["In", 0.25, 0.5, 0.1754], ["In", 0.5, 0.25, 0.1754], ["In", 0.75, 0.0, 0.1754], ["In", 0.5, 0.75, 0.1754], ["In", 0.75, 0.5, 0.1754], ["As", 0.125, 0.125, 0.1315], ["As", 0.375, 0.375, 0.1315], ["As", 0.125, 0.625, 0.1315], ["As", 0.375, 0.875, 0.1315], ["As", 0.625, 0.125, 0.1315], ["As", 0.875, 0.375, 0.1315], ["As", 0.625, 0.625, 0.1315], ["As", 0.875, 0.875, 0.1315], ["In", 0.9973, 0.0031, 0.0903], ["In", 0.2448, 0.2548, 0.086], ["In", 0.0023, 0.4941, 0.0858], ["In", 0.2496, 0.7476, 0.0868], ["In", 0.5047, 0.9991, 0.0888], ["In", 0.7524, 0.2482, 0.0863], ["In", 0.4927, 0.5023, 0.0878], ["In", 0.7517, 0.7504, 0.0882], ["As", 0.1064, 0.3561, 0.0384], ["As", 0.3828, 0.1257, 0.0469], ["As", 0.1326, 0.8925, 0.0473], ["As", 0.3535, 0.6069, 0.042], ["As", 0.6196, 0.3776, 0.0438], ["As", 0.8866, 0.1228, 0.0424], ["As", 0.6258, 0.8744, 0.0422], ["As", 0.8816, 0.6338, 0.0434], ["In", 0.0502, 0.1678, 0.9908], ["In", 0.2746, 0.9929, 0.0005], ["In", 0.004, 0.7772, 0.0044], ["In", 0.2227, 0.4804, 0.9904], ["In", 0.4684, 0.2788, 0.0026], ["In", 0.7804, 0.9752, 0.0028], ["In", 0.4855, 0.746, 0.0075], ["In", 0.7224, 0.534, 0.007], ["O", 0.3352, 0.9175, 0.5529], ["O", 0.3302, 0.614, 0.8236], ["N", 0.7689, 0.4827, 0.6189], ["O", 0.2835, 0.3849, 0.8135], ["O", 0.7986, 0.9814, 0.7392], ["Nb", 0.8314, 0.382, 0.7595], ["O", 0.5976, 0.6398, 0.8], ["N", 0.4703, 0.2151, 0.945], ["O", 0.1531, 0.7825, 0.6842], ["N", 0.3584, 0.0423, 0.6338], ["O", 0.8492, 0.4179, 0.454], ["O", 0.6383, 0.3965, 0.6749], ["O", 0.9401, 0.3873, 0.8967], ["O", 0.7882, 0.0384, 0.9463], ["O", 0.3455, 0.8365, 0.9888], ["O", 0.8399, 0.8127, 0.4666], ["Nb", 0.6232, 0.3084, 0.8144], ["O", 0.1733, 0.3121, 0.9166], ["O", 0.0185, 0.9404, 0.4813], ["O", 0.979, 0.3872, 0.7686], ["O", 0.4972, 0.7308, 0.5193], ["O", 0.9503, 0.7782, 0.7131], ["Ta", 0.3225, 0.9819, 0.8761], ["O", 0.3127, 0.1228, 0.8965], ["Ta", 0.0611, 0.6534, 0.9204], ["O", 0.9278, 0.2467, 0.9607], ["N", 0.6209, 0.1492, 0.7025], ["N", 0.0467, 0.5748, 0.8709], ["N", 0.6739, 0.5449, 0.5404], ["Ta", 0.1832, 0.0256, 0.7343], ["O", 0.2866, 0.9062, 0.9235], ["O", 0.59, 0.6199, 0.9823], ["O", 0.4719, 0.2314, 0.5354], ["O", 0.6949, 0.1036, 0.544], ["O", 0.1312, 0.6174, 0.6459], ["Nb", 0.4871, 0.0709, 0.6596], ["Nb", 0.0117, 0.1377, 0.5102], ["N", 0.2236, 0.368, 0.6568], ["O", 0.0894, 0.3509, 0.8385], ["O", 0.3658, 0.8231, 0.8567], ["O", 0.0178, 0.0239, 0.9552], ["O", 0.4127, 0.7834, 0.779], ["Ta", 0.5908, 0.8555, 0.8987], ["Nb", 0.2824, 0.2857, 0.6953], ["Ta", 0.7836, 0.5069, 0.6728], ["N", 0.674, 0.6497, 0.9067], ["O", 0.1046, 0.1345, 0.463], ["Nb", 0.2756, 0.7598, 0.9433], ["Nb", 0.3816, 0.3446, 0.7707], ["O", 0.4231, 0.3839, 0.7179], ["O", 0.578, 0.8967, 0.5604], ["O", 0.4994, 0.9711, 0.8952], ["O", 0.4092, 0.3607, 0.888], ["O", 0.2058, 0.705, 0.8955], ["O", 0.3306, 0.3557, 0.9748], ["O", 0.7047, 0.3554, 0.5054], ["O", 0.2617, 0.1222, 0.5656], ["N", 0.4881, 0.4038, 0.8097], ["N", 0.1354, 0.5508, 0.7913], ["Nb", 0.0338, 0.8943, 0.8511], ["Ta", 0.0334, 0.41, 0.5401], ["O", 0.0356, 0.9684, 0.735], ["O", 0.5757, 0.7586, 0.7333], ["Nb", 0.974, 0.7959, 0.4899], ["O", 0.983, 0.0347, 0.5496], ["O", 0.4334, 0.2204, 0.6761], ["O", 0.9498, 0.0091, 0.876], ["O", 0.1753, 0.9618, 0.8585], ["O", 0.1129, 0.5138, 0.9411], ["Ta", 0.0925, 0.4183, 0.8861], ["Nb", 0.6881, 0.6661, 0.7518], ["N", 0.3003, 0.3771, 0.5764], ["Ta", 0.8211, 0.7161, 0.8977], ["O", 0.7047, 0.2769, 0.9219], ["N", 0.0652, 0.2594, 0.5376], ["O", 0.2798, 0.8257, 0.6184], ["O", 0.5712, 0.2397, 0.8595], ["N", 0.3636, 0.8629, 0.4704], ["O", 0.8934, 0.6127, 0.492], ["N", 0.6647, 0.5965, 0.4639], ["O", 0.822, 0.2175, 0.7456], ["N", 0.0864, 0.7108, 0.4648], ["O", 0.554, 0.4477, 0.935], ["O", 0.2781, 0.2825, 0.4947], ["O", 0.8797, 0.8541, 0.973], ["O", 0.7924, 0.7652, 0.7635], ["Ta", 0.4461, 0.8813, 0.5177], ["Nb", 0.2909, 0.23, 0.9373], ["Nb", 0.9084, 0.9643, 0.9273], ["O", 0.5169, 0.7771, 0.9363], ["O", 0.4005, 0.0286, 0.8304], ["Nb", 0.6745, 0.9931, 0.5807], ["O", 0.1922, 0.0832, 0.7795], ["O", 0.8763, 0.4333, 0.541], ["O", 0.3236, 0.5857, 0.6256], ["O", 0.084, 0.4683, 0.4959], ["N", 0.1365, 0.731, 0.9656], ["Nb", 0.7141, 0.1165, 0.7443], ["Ta", 0.3839, 0.4655, 0.8507], ["O", 0.8063, 0.4519, 0.9649], ["O", 0.1122, 0.9706, 0.6051], ["O", 0.6276, 0.3337, 0.753], ["N", 0.9751, 0.8051, 0.8939], ["Ta", 0.0171, 0.7129, 0.6673], ["O", 0.7514, 0.8626, 0.9029], ["Ta", 0.4414, 0.8429, 0.726], ["N", 0.4107, 0.1976, 0.7647], ["Nb", 0.964, 0.9124, 0.5841], ["O", 0.8394, 0.3955, 0.7038], ["O", 0.7691, 0.5234, 0.7656], ["O", 0.52, 0.9979, 0.4958], ["O", 0.9489, 0.8925, 0.8037], ["O", 0.4962, 0.9366, 0.6857], ["Ta", 0.5288, 0.5993, 0.93], ["O", 0.8034, 0.6574, 0.8489], ["O", 0.9065, 0.6377, 0.9343], ["O", 0.374, 0.6308, 0.9465], ["Nb", 0.7367, 0.4275, 0.5717], ["Nb", 0.2299, 0.4654, 0.6139], ["O", 0.517, 0.9693, 0.7576], ["O", 0.7754, 0.3282, 0.8081], ["Ta", 0.1667, 0.6288, 0.8382], ["Nb", 0.4402, 0.7286, 0.8267], ["Nb", 0.1312, 0.4031, 0.7863], ["O", 0.2089, 0.1459, 0.6999], ["N", 0.2174, 0.14, 0.972], ["Nb", 0.2662, 0.7166, 0.6532], ["N", 0.2268, 0.3505, 0.7434], ["O", 0.9768, 0.8007, 0.6275], ["O", 0.6687, 0.4444, 0.8535], ["N", 0.4908, 0.587, 0.8709], ["O", 0.698, 0.6111, 0.6996], ["Ta", 0.7867, 0.5066, 0.4917], ["O", 0.6328, 0.1857, 0.4712], ["N", 0.8148, 0.9374, 0.5935], ["Nb", 0.564, 0.3033, 0.7042], ["O", 0.4669, 0.4927, 0.4888], ["O", 0.6567, 0.3005, 0.5752], ["O", 0.1137, 0.7677, 0.8277], ["Nb", 0.8419, 0.3389, 0.9344], ["O", 0.9134, 0.5923, 0.6706], ["Nb", 0.4861, 0.0806, 0.79], ["Nb", 0.5623, 0.5971, 0.5071], ["Nb", 0.6522, 0.5902, 0.8509], ["O", 0.3046, 0.9289, 0.7312], ["O", 0.2378, 0.4942, 0.8723], ["Ta", 0.622, 0.2268, 0.5222], ["Ta", 0.2622, 0.9843, 0.5957], ["Nb", 0.3179, 0.254, 0.5442], ["O", 0.3737, 0.7373, 0.6931], ["O", 0.5794, 0.7901, 0.8505], ["O", 0.9775, 0.8055, 0.5456], ["N", 0.6325, 0.1445, 0.7937], ["O", 0.0938, 0.4738, 0.5842], ["O", 0.8832, 0.1815, 0.4902], ["Nb", 0.5505, 0.2998, 0.9112], ["O", 0.599, 0.0622, 0.6222], ["Ta", 0.9119, 0.8828, 0.7507]]}, "definitions": "The barrier for holes is the channel's valence edge less the insulator's, and that for electrons is the insulator's conduction edge less the channel's. By our own rule, the glass's valence edge passes over one filled level for every 20 anions, which in oxides usually puts it 0.2 to 0.7 eV under the highest, and with nitrogen can put it further. Its conduction edge passes over up to as many empty levels that are spread over fewer than ten atoms.", "run_times": ["r²SCAN and HSE06 on the channel's crystal in our DFT code (8 atoms): 52 s on 16 vCPUs (AMD EPYC).", "melt, quench and vibrations of the glass with PET-MAD, 6 runs (98 atoms): 921 to 2,043 s each on 4 vCPUs (AMD EPYC, Intel Xeon).", "r²SCAN relaxation of the glass in our DFT code, 6 runs (98 atoms): 343 to 698 s each on 16 vCPUs (AMD EPYC, Intel Xeon).", "levels of the glass in our DFT code, once with HSE06 and twice with dielectric-dependent PBE0, 6 runs (98 atoms): 243 to 594 s each on 16 vCPUs (AMD EPYC, Intel Xeon).", "melt and quench of the insulator on the channel with PET-MAD, 10 runs (246 atoms): 672 to 1,440 s each on 16 vCPUs (AMD EPYC, Intel Xeon).", "r²SCAN relaxation of the stack in our DFT code, 10 runs (246 atoms): 361 to 1,304 s each on 16 vCPUs (AMD EPYC, Intel Xeon)."]}